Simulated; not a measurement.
{"formula": "CuMgO2", "space_group": "I4_1/amd", "property": "phonon spectrum", "method": {"name": "harmonic phonons by finite displacements in r²SCAN", "program": "The DFT code for the forces and phonopy 4.13 for the dynamical matrices, with our own scripts for the force constants, their interpolation and the sums", "known_error": "In our tests of r²SCAN on magnetic insulators, mostly with a U, the highest optical frequency at Γ, without any longitudinal shift, was typically 1% from the measured one and at worst 35% (17 crystals), and the entropy, which lacks the spins' part, up to 22% too low (4). Those tests had phonopy's usual interpolation, and not this one, which hasn't been tested against measurement. It's least sure for the softest sound waves, which it can make too stiff or too soft, and so for the displacements, above all in layers, chains or molecules."}, "notes": ["The force constants are from frozen waves at 6 distinct wavevectors, on a superlattice that is at least 8 Å across.", "Its magnetic state has less symmetry than its space group, as has any distortion that comes with it, which can split modes, and where it makes two kinds of one named point, the softer is listed.", "The LO–TO splitting is from Born charges and ε∞ found by perturbation theory with PBEsol+U, on the crystal as relaxed in PBEsol+U, with a U of 7 eV on Cu, so the longitudinal modes and the highest frequency are less sure than the rest.", "The optical frequencies at Γ are without the shift of the longitudinal modes.", "On a superlattice under 10 Å across the displacements may be off by 5% or more, since it has few of the long waves on which they rest.", "The sums over the modes are given whether or not the crystal survives to each temperature, and leave out anharmonicity, thermal expansion and the spins' part.", "An instability between the calculated wavevectors could be missed, as could a weak one to a uniform strain.", "The Debye temperature is that of a Debye spectrum with the same mean frequency, and can lie far from the usual one, which rests on the sound waves.", "Wavevectors q are in the reciprocal axes of the conventional cell.", "The remaining notes are on the crystal's structure and ground state.", "r²SCAN can choose the wrong magnetic order, or give one to a crystal that really has none."], "caution": "The crystal's structure or ground state is in some doubt; see the notes after the results.", "values": {"has_imaginary_modes": false, "highest_frequency_cm-1": 623, "optical_frequencies_at_gamma_cm-1": [132, 141, 141, 155, 222, 293, 298, 298, 298, 326, 339, 339, 425, 455, 455, 462, 462, 586, 586, 609, 609], "highest_longitudinal_frequency_at_gamma_cm-1": 623, "frequencies_at_zone_boundary_cm-1": {"q = (0, 0, 1)": [108, 108, 112, 112, 113, 113, 216, 216, 276, 276, 299, 299, 348, 348, 445, 445, 465, 465, 471, 471, 581, 581, 613, 613], "q = (1/2, 0, 1/2)": [117, 123, 166, 183, 187, 235, 238, 255, 258, 260, 277, 311, 329, 362, 397, 403, 447, 449, 456, 499, 561, 569, 575, 602], "q = (1/2, 1/2, 0)": [127, 127, 214, 214, 228, 228, 251, 251, 258, 258, 260, 260, 305, 306, 433, 433, 450, 450, 479, 479, 498, 499, 599, 600]}, "dispersion_cm-1": {"(ζ, 0, 0)": {"ζ = 0": [0, 0, 0, 132, 141, 141, 155, 222, 293, 297, 298, 301, 326, 339, 339, 425, 455, 455, 462, 544, 586, 609, 609, 623], "ζ = 1/4*": [76, 108, 131, 156, 163, 171, 196, 236, 276, 280, 285, 310, 334, 354, 391, 406, 441, 453, 456, 512, 581, 585, 605, 606], "ζ = 1/2*": [116, 125, 166, 180, 190, 234, 243, 255, 260, 265, 283, 291, 330, 370, 400, 402, 443, 446, 456, 503, 560, 568, 575, 602], "ζ = 3/4*": [105, 105, 151, 153, 163, 174, 226, 244, 264, 277, 282, 333, 338, 341, 352, 400, 444, 465, 465, 511, 578, 590, 598, 608], "ζ = 1": [108, 108, 112, 112, 113, 113, 216, 216, 276, 276, 299, 299, 348, 348, 445, 445, 465, 465, 471, 471, 581, 581, 613, 613]}, "(ζ, ζ, 0)": {"ζ = 0": [0, 0, 0, 132, 141, 141, 155, 222, 293, 297, 298, 301, 326, 339, 339, 425, 455, 455, 462, 544, 586, 609, 609, 623], "ζ = 1/8*": [56, 76, 121, 132, 149, 160, 175, 229, 277, 284, 296, 322, 329, 355, 357, 411, 437, 444, 463, 538, 576, 595, 608, 622], "ζ = 1/4*": [104, 127, 150, 161, 187, 204, 218, 243, 261, 267, 300, 331, 347, 381, 383, 392, 397, 401, 477, 527, 548, 557, 604, 617], "ζ = 3/8*": [125, 128, 188, 202, 222, 228, 229, 248, 252, 257, 283, 301, 321, 351, 382, 410, 433, 436, 485, 505, 513, 515, 598, 609], "ζ = 1/2": [127, 127, 214, 214, 228, 228, 251, 251, 258, 258, 260, 260, 305, 306, 433, 433, 450, 450, 479, 479, 498, 499, 599, 600]}, "(0, 0, ζ)": {"ζ = 0": [0, 0, 0, 132, 141, 141, 167, 293, 297, 298, 298, 326, 339, 339, 425, 455, 455, 462, 462, 491, 586, 586, 609, 609], "ζ = 1/4*": [34, 34, 44, 129, 140, 140, 167, 285, 295, 295, 299, 323, 341, 341, 428, 453, 453, 464, 464, 489, 585, 585, 609, 609], "ζ = 1/2*": [65, 65, 79, 123, 135, 135, 172, 268, 287, 287, 298, 315, 344, 344, 439, 449, 449, 468, 468, 484, 583, 583, 611, 611], "ζ = 3/4*": [92, 92, 99, 115, 126, 126, 189, 244, 279, 279, 297, 305, 347, 347, 446, 446, 452, 470, 470, 476, 581, 581, 613, 613], "ζ = 1": [108, 108, 112, 112, 113, 113, 216, 216, 276, 276, 299, 299, 348, 348, 445, 445, 465, 465, 471, 471, 581, 581, 613, 613]}}, "density_of_states": {"bin_width_cm-1": 40, "percent_of_modes": [0, 1, 4, 7, 8, 8, 12, 8, 8, 7, 8, 4, 7, 4, 5, 7]}, "mean_frequency_cm-1": 341, "mean_frequency_by_element_cm-1": {"Cu": 195, "Mg": 351, "O": 410}, "debye_temperature_of_the_mean_frequency_K": 655, "widest_gap_cm-1": 0, "zero_point_energy_meV_per_atom": 63.5, "vibrational_free_energy_meV_per_atom": {"50 K": 63, "100 K": 62, "200 K": 55, "298 K": 39, "600 K": -44, "1000 K": -211}, "vibrational_entropy_J_per_K_mol_atoms": {"50 K": 0.7, "100 K": 3.5, "200 K": 11.3, "298 K": 18.4, "600 K": 33.7, "1000 K": 45.9}, "isochoric_heat_capacity_J_per_K_mol_atoms": {"50 K": 1.9, "100 K": 7.2, "200 K": 15.5, "298 K": 19.6, "600 K": 23.4, "1000 K": 24.4}, "isochoric_specific_heat_at_298_K_J_per_g_K": 0.655, "mean_on_site_force_constant_N_per_m": {"Cu": 173, "Mg": 199, "O": 176}, "rms_displacement_along_one_axis_at_298_K_Å": {"Cu": 0.073, "Mg": 0.069, "O": 0.075}, "rms_displacement_along_one_axis_at_0_K_Å": {"Cu": 0.04, "Mg": 0.048, "O": 0.055}, "rms_displacement_by_axis_at_298_K_Å": {"Cu": {"c": 0.093, "perpendicular to c": 0.06}, "Mg": {"c": 0.085, "perpendicular to c": 0.06}, "O": {"c": 0.091, "perpendicular to c": 0.065}}}, "structure": {"origin_choice": 2, "cell": {"a": 4.013, "c": 9.468}, "sites": [["Cu", "4a", 0, 0.75, 0.125], ["Mg", "4b", 0, 0.25, 0.375], ["O", "8e", 0, 0.25, 0.1423]], "relaxed_in": "r²SCAN", "starting_structure": "a calculated one from the Alexandria database"}, "ground_state": {"method": "r²SCAN", "program": "dft", "energy_above_hull_meV_per_atom": 67, "magnetic_order": "antiferromagnetic"}, "notes_on_the_results": {"notes": ["For the interpolation, each force constant, apart from the dipoles' part, which is summed by Ewald's method, is shared among its pair's periodic images, with weights that fall as the seventh power of their distance, and the shares are then adjusted to meet Born and Huang's conditions of rotational invariance and zero stress. That leaves the modes at the superlattice's own wavevectors as they were calculated.", "The zone's boundary is listed only where a wave doubles the cell. The softest mode there has 93% of its kinetic energy on Cu, and moves the atoms mostly along c. Cu moves furthest.", "The spectrum has no gap wider than 6 cm⁻¹.", "The forces are those of its calculated antiferromagnetic order at 0 K.", "The dispersion's lines are in the reciprocal axes of the conventional cell, and run from Γ up to the wave that doubles the primitive cell. A point with * is interpolated, which is least sure for the lowest branches, and can make a real mode imaginary, or an imaginary one real. At ζ = 0 the longitudinal modes have their shift for that direction. On a superlattice under 10 Å across, a low mode with * can be off by half or more, as one was in our test of HfVGe. The moments make some equivalent directions unlike. Each line is only one of those, and its indices don't say which.", "The remaining notes are on the crystal's structure and ground state.", "Another structure of this formula, one from the Materials Project in space group Cmme, lies 29 meV per atom below the crystal.", "Without a U, the gap in r²SCAN of a compound with moments on an open d shell can be several times too narrow."]}, "run_times": {"this_property": ["r²SCAN single point, 59 runs (spin-polarised): from 10 s (16 atoms, 300 k-points) to 57 s (32 atoms, 150 k-points) on 16 vCPUs (AMD EPYC), summing to 37 min.", "PBEsol+U single point, 4 runs (16 atoms, spin-polarised): from 8 s (36 k-points, light settings) to 12 s (60 k-points) on 4 vCPUs (AMD EPYC), summing to 40 s.", "PBEsol+U single point (16 atoms, 240 k-points, spin-polarised): 12 s on 16 vCPUs (AMD EPYC).", "PBEsol+U search for the lowest filling of the orbitals, 2 runs (16 atoms, 3×3×3 k-mesh, spin-polarised, light settings): 5 to 10 s each on 4 vCPUs (AMD EPYC).", "PBEsol+U relaxation (16 atoms, 60 k-points, spin-polarised, 6 steps): 12 s on 16 vCPUs (AMD EPYC).", "PBEsol+U single point with band energies, 2 runs (16 atoms, 240 k-points, spin-polarised): 11 s (bands at 5 k-points) and 19 s (bands at 122 k-points) on 16 vCPUs (AMD EPYC).", "PBEsol+U DFPT permittivity and Born charges with their ground state (16 atoms, 144 k-points, further k-points of its own for the field's response, spin-polarised): 48 s on 16 vCPUs (AMD EPYC).", "phonopy, phonon spectrum and thermal properties from given force constants (8 atoms): 4 s on 4 vCPUs (Intel Xeon).", "phonopy, phonon spectrum and thermal properties from given force constants (8 atoms): 67 s on 1 vCPU (Intel Xeon).", "phonopy, phonon density of states from given force constants (8 atoms): 31 s on 1 vCPU (Intel Xeon).", "phonopy, phonon dispersion from given force constants (8 atoms): 1 s on 1 vCPU (Intel Xeon).", "Together these used 10 vCPU-hours."]}}